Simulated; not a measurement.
{"formula": "Sr3Mg2Ga4", "space_group": "C2/m", "property": "Bader charges", "method": {"name": "r²SCAN, with Bader's analysis of the density", "program": "our DFT code", "known_error": "In our tests on over 100 crystals, our DFT code's and VASP's mean charges of an element differed by 0.01 e in the median, and by about 0.3 e at most, in perchlorates, where our DFT code's match a calculation with all the electrons."}, "notes": ["Sites are numbered by element in the order of the structure's list, and are given only where an element's atoms differ by 0.05 e or more.", "A Bader charge is not an oxidation state: in a salt it's usually smaller, and in an alloy it also counts how the atoms share the space.", "Our own script averages the atoms' charges, and gives any maximum of the density on a bond between two like atoms of a non-metal or metalloid to those atoms.", "Electrons between the atoms, as in an electride, count as an atom's unless the density has a maximum there."], "structure": {"cell": {"a": 11.931, "b": 4.616, "c": 9.252, "beta": 107.09}, "sites": [["Sr", "2a", 0, 0, 0], ["Sr", "4i", 0.3743, 0, 0.3042], ["Mg", "4i", 0.3229, 0, 0.654], ["Ga", "4i", 0.0821, 0, 0.4262], ["Ga", "4i", 0.2691, 0, 0.9381]], "relaxed_in": "r²SCAN", "starting_structure": "a calculated one from the Alexandria database"}, "values": {"mean_charges_e": {"Sr": 1.32, "Mg": 1.23, "Ga": -1.61}, "charges_of_unlike_sites_e": {"Sr1": 1.37, "Sr2": 1.29, "Ga1": -1.9, "Ga2": -1.31}, "mean_basin_volumes_Å3": {"Sr": 21.6, "Mg": 10.9, "Ga": 39.2}}, "ground_state": {"method": "r²SCAN", "program": "our DFT code", "energy_above_hull_meV_per_atom": 56, "magnetic_order": "none"}, "run_times": {"this_property": ["Our DFT code, r²SCAN single point with Bader charges (9 atoms, 450 k-points): 16 s on 16 vCPUs (AMD EPYC)."]}}